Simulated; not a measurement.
{"formula": "AsPO4", "space_group": "Pnma", "property": "lattice thermal conductivity", "of": {"temperature_K": 300}, "method": {"name": "the phonons' Boltzmann equation with three-phonon, four-phonon and isotope scattering, and wave-like tunnelling between branches, on forces from r²SCAN+rVV10", "program": "Our DFT code, phono3py 4.13 and FourPhonon 1.3, with our own scripts for the force constants", "known_error": "In our test of r²SCAN+rVV10 near 300 K on 14 crystals of layers or chains, and none of molecules, it was typically a factor of 1.4 from the measured value, and mostly too high."}, "notes": ["The conductivity is a mean over directions, for the perfect lattice as it is at 0 K, whether or not that survives to this temperature.", "The force constants were fitted to the forces in 58 randomly displaced supercells, with Born charges found by perturbation theory in our DFT code with r²SCAN.", "Across weak bonds the value is the least sure: in three layered crystals, other random supercells moved it by 11 to 24%, and the ratio of the best direction to the worst by up to 37%.", "The strongest bonds set the cubic forces' share, which says little of a loosely held atom.", "The carriers' medians are weighted by the heat that each mode carries, and that of the free path needn't be the product of the other two. These medians follow whichever modes still carry the heat, so more scattering can raise them.", "The carriers' speed along a direction is only its part that way, and the figures that name no direction are of the mean.", "Branches are counted from the lowest at each wavevector.", "The phonons' mesh has 225 wavevectors, and a listed mode's share of the heat is that of all its equivalent wavevectors together. The modes nearest Γ also stand for the longer waves that the mesh misses, so their shares, and those of the lowest frequencies, depend on the mesh.", "Tunnelling between branches is in the conductivity, and is left out of the shares of the heat and of the medians.", "The grains' walls are taken to scatter every phonon. The values by axis within one grain have the bulk crystal's tunnelling.", "An element's sites are numbered in the order in which the structure lists them.", "Wavevectors q are in the reciprocal axes of the conventional cell.", "The remaining notes are on the crystal's structure and ground state.", "The gap in r²SCAN+rVV10 is typically 20 to 30% too narrow, by our tests."], "values": {"conductivity_W_per_m_K": 4.0, "conductivity_by_axis_W_per_m_K": {"a": 2.6, "b": 7.1, "c": 2.3}, "isotopically_pure_conductivity_W_per_m_K": 4.0, "conductivity_in_100_nm_grains_W_per_m_K": 3.2, "conductivity_by_axis_within_one_100_nm_grain_W_per_m_K": {"a": 2.0, "b": 5.7, "c": 1.7}, "frequency_below_which_heat_is_carried_in_100_nm_grains_cm-1": {"50%": 73, "90%": 302}, "percent_of_heat_by_the_lowest_three_branches_in_100_nm_grains": 46, "lattice_thermal_diffusivity_mm2_per_s": 1.8, "isochoric_heat_capacity_MJ_per_m3_K": 2.19, "heat_carriers": {"median_free_path_nm": 16, "median_speed_km_per_s": 2.7, "median_lifetime_ps": 4.8, "percent_of_heat_capacity_that_carries_half_the_heat": 2.0}, "heat_carriers_along_the_best_direction": {"median_speed_km_per_s": 3.1, "median_lifetime_ps": 4.0, "percent_of_heat_capacity_that_carries_half_the_heat": 1.4}, "heat_carriers_along_the_worst_direction": {"median_speed_km_per_s": 1.7, "median_lifetime_ps": 9.4, "percent_of_heat_capacity_that_carries_half_the_heat": 0.39}, "frequency_below_which_heat_is_carried_cm-1": {"50%": 66, "90%": 234}, "percent_of_heat_by_frequency_cm-1": {"0 to 50": 31, "50 to 100": 44, "100 to 150": 7, "150 to 200": 5, "200 to 250": 3, "250 to 300": 1, "300 to 350": 0, "350 to 400": 1, "400 to 450": 2, "over 450": 5}, "percent_of_heat_by_branch": {"1": 13, "2": 23, "3": 19, "4": 6, "5": 4, "6": 5, "7 to 72": 30}, "modes_that_carry_the_most_heat": [{"branch": 2, "at": "q = (0, 1/9, 0)", "equivalent_wavevectors": 2, "frequency_cm-1": 24, "speed_km_per_s": 3.7, "lifetime_ps": 73, "percent_of_heat": 5.1}, {"branch": 3, "at": "q = (0, 1/9, 1/5)", "equivalent_wavevectors": 4, "frequency_cm-1": 64, "speed_km_per_s": 5.6, "lifetime_ps": 9.2, "percent_of_heat": 3.2}, {"branch": 3, "at": "q = (1/5, 1/9, 1/5)", "equivalent_wavevectors": 8, "frequency_cm-1": 66, "speed_km_per_s": 4.9, "lifetime_ps": 5.3, "percent_of_heat": 2.5}, {"branch": 3, "at": "q = (1/5, 0, 0)", "equivalent_wavevectors": 2, "frequency_cm-1": 30, "speed_km_per_s": 3.7, "lifetime_ps": 28, "percent_of_heat": 2.2}, {"branch": 2, "at": "q = (1/5, 1/9, 0)", "equivalent_wavevectors": 4, "frequency_cm-1": 32, "speed_km_per_s": 3.0, "lifetime_ps": 22, "percent_of_heat": 2.1}, {"branch": 2, "at": "q = (0, 0, 1/5)", "equivalent_wavevectors": 2, "frequency_cm-1": 28, "speed_km_per_s": 2.6, "lifetime_ps": 42, "percent_of_heat": 2.1}, {"branch": 3, "at": "q = (0, 0, 1/5)", "equivalent_wavevectors": 2, "frequency_cm-1": 34, "speed_km_per_s": 3.3, "lifetime_ps": 22, "percent_of_heat": 1.7}, {"branch": 3, "at": "q = (0, 1/9, 0)", "equivalent_wavevectors": 2, "frequency_cm-1": 50, "speed_km_per_s": 5.0, "lifetime_ps": 13, "percent_of_heat": 1.6}], "heat_capacity_weighted_anharmonic_linewidth_percent_of_frequency": 2.0, "cubic_forces_at_classical_thermal_displacements_percent_of_harmonic": 13, "four_phonon_percent_of_heat_carrying_phonons_scattering": 14, "tunnelling_percent_of_conductivity": 7}, "structure": {"cell": {"a": 8.301, "b": 5.04, "c": 7.108}, "sites": [["As", "4c", 0.2494, 0.25, 0.1998], ["P", "4c", 0.0782, 0.25, 0.819], ["O", "4c", 0.2333, 0.25, 0.9457], ["O", "4c", 0.4208, 0.25, 0.5827], ["O", "8d", 0.0971, 0.0043, 0.6863]], "relaxed_in": "r²SCAN+rVV10", "starting_structure": "a measured one from the Crystallography Open Database"}, "ground_state": {"method": "r²SCAN+rVV10", "program": "our DFT code", "energy_above_hull_meV_per_atom": 0, "magnetic_order": "none"}, "notes_on_the_results": {"notes": ["The conductivity would be 17% higher without four-phonon scattering, and 2% lower in the relaxation-time approximation.", "Our own correction for the longest sound waves, which phono3py's mesh samples poorly, gives 12% of the conductivity.", "Tunnelling isn't calculated again for the mean values without four-phonon scattering, with one isotope of each element and in grains, but is held at 0.26 W/(m K).", "By the fitted force constants, the lowest optical mode at Γ is 61 cm⁻¹, moving the atoms mostly along b, with 61% of its kinetic energy on As, 25% on O (18% on O3) and 14% on P; and the lowest mode of the waves that double the cell, at q = (1/2, 0, 0), is 39 cm⁻¹, moving the atoms mostly along b, with 52% of its kinetic energy on As, 32% on O (18% on O3) and 16% on P. Under 40 cm⁻¹ the fit can be off by tens of cm⁻¹, and can hide a weak instability.", "A separate calculation of its harmonic spectrum, by frozen waves, found no imaginary mode at its own wavevectors.", "The remaining notes are on the crystal's structure and ground state.", "An estimate puts this formula's other structure higher. It rests on a stored DFT result in VASP's r²SCAN+D4, shifted by a fit to the scale of our DFT code's r²SCAN+rVV10. Only the shift depends on a structure that a learned potential relaxed."]}, "run_times": {"this_property": ["Drawing of randomly displaced supercells: 2 s on 4 vCPUs (AMD EPYC).", "Our DFT code, r²SCAN+rVV10 single point, 62 runs: from 8 s (72 atoms, 4 k-points) to 46 s (120 atoms, 2×2×2 k-mesh) on 16 vCPUs (AMD EPYC), summing to 14 min.", "Our DFT code, r²SCAN DFPT permittivity and Born charges with their ground state (24 atoms, 36 k-points, further k-points of its own for the field's response): 15 s on 16 vCPUs (AMD EPYC).", "phono3py and FourPhonon, phonon Boltzmann transport with three-phonon scattering and randomly sampled four-phonon processes, after a fit of force constants to given forces (24 atoms, 225 three-phonon q-points): 5.5 min on 16 vCPUs (AMD EPYC).", "Together these used 5.3 vCPU-hours."]}}